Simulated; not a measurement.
{"formula": "YAlO3", "space_group": "Pnma", "property": "relaxed structure and ground state", "method": {"name": "LAK", "program": "VASP 6.6.1", "in_general": "The crystal is relaxed with density functional theory in VASP, a plane-wave PAW code, using LAK, a meta-GGA functional, with spin. DFT starts from a learned potential's guess (PET-MAD or PET-OMat) where that lies near the starting structure, and from the starting structure too where the guess goes far. A few collinear magnetic orders are tried wherever a moment survives, and the relaxation keeps the starting symmetry unless such an order lowers it. All this is at 0 K, for perfectly ordered crystals, without zero-point energy, spin–orbit coupling, a Hubbard U or long-range dispersion forces. VASP gives the energies, forces and stresses, and our own optimiser moves the atoms and the cell, with the stress corrected for the finite cutoff."}, "structure": {"cell": {"a": 5.36, "b": 7.42, "c": 5.211}, "sites": [["Y", "4c", 0.0523, 0.25, 0.4885], ["Al", "4a", 0, 0, 0], ["O", "4c", 0.479, 0.25, 0.5824], ["O", "8d", 0.2066, 0.5433, 0.7063]], "relaxed_in": "LAK", "starting_structure": "a calculated one from the Materials Project", "before_relaxation": {"space_group": "Pnma", "cell": {"a": 5.317, "b": 7.372, "c": 5.176}, "sites": [["Y", "4c", 0.0523, 0.25, 0.4881], ["Al", "4a", 0, 0, 0], ["O", "4c", 0.4787, 0.25, 0.5832], ["O", "8d", 0.2066, 0.5439, 0.7063]]}}, "values": {"volume_Å3_per_atom": 10.36, "density_g_per_cm3": 5.25, "formation_energy_eV_per_atom": -3.585, "band_gap_eV": 6.32, "least_direct_gap_eV": 6.34, "magnetic_order": "none"}, "notes_on_the_results": {"notes": ["Relaxed YAlO₃: space group Pnma, 20 atoms in the primitive cell, 10.36 Å³ per atom, 5.25 g/cm³", "Neighbours: Y has 8 O at 2.27 to 2.59 Å [1 more O at 3.00 Å]. Al has 6 O (2 at 1.91, 2 at 1.92 and 2 at 1.93 Å) [AlO₆ octahedron]. O1 has 2 Al at 1.91 Å (153° apart) and 2 Y at 2.27 and 2.34 Å. O2 has 2 Al at 1.92 and 1.93 Å (152° apart) and 3 Y (1 at 2.30, 1 at 2.49 and 1 at 2.59 Å). The shortest Y–Al distance is 3.03 Å, Y–Y 3.66 Å and Al–Al 3.71 Å.", "Formation energy: −3.585 eV per atom, from hcp Y (space group P6_3/mmc, ferromagnetic in LAK, unlike the real metal), fcc Al (space group Fm-3m) and O₂ molecules.", "Magnetism: no moments survive from a start with parallel spins.", "Band gap (LAK): 6.32 eV, indirect, from Γ to a point near k = (0, 0, 0.13). At their nearest, the two edges' k-points lie 0.16 Å⁻¹ apart. The least direct gap is 6.34 eV, at Γ. Here k is in the reciprocal axes of the conventional cell."]}, "run_times": {"this_calculation": ["VASP, LAK single point, 2 runs (20 atoms): 5.3 min (24 k-points, spin-polarised, light settings) and 6.1 min (96 k-points) on 4 vCPUs (AMD EPYC).", "The learned potential PET-OMat, finite-difference Hessian to precondition DFT's relaxation (20 atoms): 14 s on 4 vCPUs (Intel Xeon).", "VASP, LAK relaxation (20 atoms, 24 k-points, 3 steps): 3.2 min on 16 vCPUs (AMD EPYC).", "VASP, LAK single point with band energies (20 atoms, 54 k-points, bands at 92 k-points): 6.2 min on 16 vCPUs (AMD EPYC).", "Together these used 3.3 vCPU-hours."]}}